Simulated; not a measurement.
{"formula": "Fe2CoSi", "space_group": "Pmmm", "property": "orbital make-up of the electronic states", "method": {"name": "r²SCAN, with Löwdin's projections of the states", "program": "our DFT code", "known_error": "In our tests on 61 crystals, our DFT code and VASP agreed within 0.05 eV on a centre and 1 point on a share nine times in ten, but another choice of orbitals often changes a share by 10 to 60% of itself, and typically moves a centre by 0.1 eV, or by 0.3 for an early metal's d and 0.7 for a metal's p."}, "notes": ["Our DFT code projects the states on free atoms' orbitals, made orthogonal by Löwdin's method, and our own script averages over energy, so counts and shares are approximate.", "A shell's centre is the mean energy of the middle 80% of its filled states, over all its element's atoms, and its marks are the means around their 10% and 90% points. Its count includes its share of the bonds, so a formally empty shell has one too.", "Energies are from the Fermi level, and states are counted down to −12 eV, or −17 for Si 3p. A shell may have gaps between its marks, so its centre is a mean and needn't be a level. Weight in a distant band can pull a mark far out, and the centre too.", "Densities of states are of both spins, and are converged to about 5%, except beside narrow peaks and in dips. Those at the Fermi level are averaged over about 0.1 eV, so beside a steep edge they take in its tail.", "The rest of the states lies in shells that aren't named, such as most elements' outer s, or in no orbital, as between the atoms. Most metals' empty p shells aren't projected on, so their neighbours' counts and shares take in part of that weight.", "The remaining notes are on the crystal's structure and ground state.", "r²SCAN puts the magnetic metals Cr, Fe and Co too low in energy beside many of their compounds, so one that has been made can seem unstable, most of all where that element is among its competing phases.", "r²SCAN can give a metal moments that are too large, or that the real one lacks, and can choose the wrong order."], "caution": "The crystal's structure or ground state is in some doubt; see the notes after the results.", "structure": {"cell": {"a": 2.839, "b": 3.918, "c": 3.946}, "sites": [["Fe", "1a", 0, 0, 0], ["Fe", "1f", 0.5, 0.5, 0], ["Co", "1d", 0.5, 0, 0.5], ["Si", "1g", 0, 0.5, 0.5]], "relaxed_in": "r²SCAN", "starting_structure": "a calculated one from the Alexandria database"}, "values": {"filled_shells": {"Fe 3d": {"electrons_per_atom": 6.8, "centre_eV": -2.63, "lower_mark_eV": -5.0, "upper_mark_eV": -0.7}, "Co 3d": {"electrons_per_atom": 7.9, "centre_eV": -2.33, "lower_mark_eV": -4.6, "upper_mark_eV": -0.7}, "Si 3p": {"electrons_per_atom": 3.1, "centre_eV": -4.92, "lower_mark_eV": -7.9, "upper_mark_eV": -1.9}}, "states_at_the_fermi_level_per_eV_per_atom": 0.54, "mean_states_per_eV_per_atom_in_ranges_from_the_fermi_level": {"−1.5 to 0 eV": 0.95, "−0.3 to 0 eV": 0.64, "0 to 0.3 eV": 0.44, "0 to 1.5 eV": 0.51}, "shares_at_the_fermi_level_percent": {"Fe 3d": 52, "Co 3d": 27, "Si 3p": 9, "the rest": 12}, "states_at_the_fermi_level_per_eV_per_atom_of_its_element": {"Fe 3d": 0.56, "Co 3d": 0.57, "Si 3p": 0.19}}, "ground_state": {"method": "r²SCAN", "program": "our DFT code", "energy_above_hull_meV_per_atom": 76, "magnetic_order": "ferromagnetic"}, "notes_on_the_results": {"notes": ["Within 1.5 eV of the Fermi level the density of states, per eV and atom and averaged over about 0.1 eV, is highest (1.43) at the lower end of that range. Within 1.5 eV of the Fermi level it is lowest (0.29) at +0.50 eV.", "The remaining notes are on the crystal's structure and ground state.", "Another structure of this formula, one from the Materials Project in space group F-43m, lies 63 meV per atom below the crystal."]}, "run_times": {"this_property": ["Our DFT code, r²SCAN single point with density of states (4 atoms, 972 k-points, 6,647-point k-mesh for the density of states, spin-polarised): 22 s on 16 vCPUs (AMD EPYC)."]}}